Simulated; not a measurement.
{"formula": "Ta6C3N", "space_group": "R3", "property": "pair of antisites", "of": {"defect": "C and N on each other's sites", "charge": 0}, "method": {"name": "r²SCAN supercell, relaxed in a fixed cell", "program": "dft", "known_error": "It wasn't checked against measurement; in our tests larger cells changed it by up to 0.52 eV, and may change it by more where the two atoms aren't neighbours or leave their sites."}, "notes": ["Two nearby atoms of unlike elements, from among C and N, were exchanged in a supercell of 70 atoms that repeats every 9.7 Å, and all atoms were relaxed in the fixed cell.", "An element's sites are numbered in the order in which the structure lists them.", "The values leave out spin–orbit coupling."], "values": {"energy_to_exchange_two_nearby_atoms_eV": 0.01}, "structure": {"cell": {"a": 5.401, "c": 15.026}, "sites": [["Ta", "9b", 0, 0.3268, 0], ["Ta", "9b", 0.0081, 0.6688, 0.1668], ["C", "3a", 0, 0, 0.0898], ["C", "3a", 0, 0, 0.4104], ["C", "3a", 0, 0, 0.9098], ["N", "3a", 0, 0, 0.5913]], "relaxed_in": "r²SCAN", "starting_structure": "a calculated one from the Alexandria database"}, "ground_state": {"method": "r²SCAN", "program": "dft", "energy_above_hull_meV_per_atom": 74, "magnetic_order": "none"}, "notes_on_the_results": {"notes": ["The cheapest pair is C2–N (2.72 Å), whose exchange takes 0.01 eV.", "The mean distance to the atoms that were nearest to each site goes from 2.19 to 2.19 Å with N on C2's site (6 Ta) and from 2.19 to 2.19 Å with C on N's site (6 Ta).", "A learned potential (PET-OMat) gave DFT its first guesses, and found no other low minimum by pushing the atoms around this pair, leaving aside any in which it goes back. Also relaxed: C3–N (3.13 Å), 0.02 eV higher; C1–N (4.01 Å), 0.05 eV higher; C1–N (3.99 Å), 0.05 eV higher. The relaxation kept any symmetry that the pair has, which may be all that stops its atoms from going back."]}, "run_times": {"this_property": ["The learned potential PET-OMat, relaxations of a supercell with an antisite pair (70 atoms, 4 defect positions): 19 s on 16 vCPUs (Intel Xeon).", "r²SCAN relaxation in a fixed cell, 5 runs (70 atoms, 3×3×3 k-mesh, 4 steps): 32 to 76 s each on 16 vCPUs (AMD EPYC), summing to 5.1 min.", "r²SCAN single point, 13 runs: from 10 s (10 atoms, 1,120 k-points) to 4.7 min (70 atoms, 160 k-points) on 16 vCPUs, summing to 26 min.", "r²SCAN single point (10 atoms, 189 k-points): 8 s on 4 vCPUs (AMD EPYC).", "Together these used 8.5 vCPU-hours.", "Its runs, timed or not, include those on the perfect crystal."]}}